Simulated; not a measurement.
{"material": "amorphous Mg₂Sc₂O₅ on GaN", "family": "amorphous insulators on GaN and silicon carbide", "design": {"channel": "GaN", "host": "Sc", "guest": "Mg", "share": 0.5, "nitrogen": 0}, "what": "one cell of amorphous Mg₂Sc₂O₅", "formula": "Mg26Sc26O65", "method": "Quenched from the melt with the learned potential PET-MAD, which also gave the vibrations, and relaxed with its cell in r²SCAN (our DFT code). The gap with vibrations is from one snapshot, so its difference from the gap at rest is noisy. A gap is at Γ. It passes over one filled level for every 20 anions, and up to as many empty ones that are spread over fewer than ten atoms. The optical permittivity is from r²SCAN in VASP.", "check_against_measurements": {"summary": "Barriers for holes were compared with 18 photoemission values from three groups, mostly of simple oxides on GaN. A change of insulator within one group's values was 0.63 eV off, against 1.03 eV for predicting no change, but among the metal oxides alone it was hardly better than predicting no change. Barriers for electrons failed the same check (1.6 eV off, no better than no change), and oxynitrides, the interface's own dipole and the other properties are unchecked.", "properties": {"barrier for holes": {"bar": "missed, with an error in a change of 0.63 eV, where 0.5 was allowed and predicting no change gives 1.03", "least_change_taken_as_resolved": "0.65 eV"}}, "failed": {"barrier for electrons": "an error in a change of 1.63 eV, against a bar of 0.50 and 1.60 for predicting no change"}}, "known_limit": "Against 12 measured cases on GaN and SiC, ten of this method's conduction edges were within about 0.8 eV, as often high as low. MgO's was about 3 eV too low, and that of an oxide of Al and Ti 1.5 eV too high. So a change in the barrier for electrons between insulators was no better than predicting none.", "caveats": ["By our own rule, a cell is partly crystallised if its cations' strongest Bragg peak is over half a perfect crystal's. Glassy ones have 0.15 to 0.4 of it, and some lie between.", "The hybrid's gaps of these glasses can miss those of real films by about 2 eV either way. Silica's is 9.9 eV against a measured 8.9 (Afanas'ev and Stesmans, 2000), and MgO's barriers on GaN are 2.3 eV for holes and 0.1 for electrons, against a measured 1.2 and 2.8 (Supardan and colleagues, 2019)."], "quench_ps": 14.4, "partly_crystallised": false, "density_g_cm3": 3.377, "optical_permittivity_zz": 3.627, "gap_ev": {"r2scan": 4.048, "hse06": 5.037, "dielectric_dependent_pbe0": 6.009, "dielectric_dependent_pbe0_with_vibrations": 5.779}, "cations": {"Mg": {"anions_around": 4.846, "median_bond_angstrom": 2.04}, "Sc": {"anions_around": 5.808, "median_bond_angstrom": 2.102}}, "largest_force_left_ev_angstrom": 0.029, "structure_from_learned_potential": {"lattice_angstrom": [[11.176, 0.0, 0.0], [0.0, 11.176, 0.0], [0.0, 0.0, 11.176]], "sites_fractional": [["O", 0.4448, 0.5087, 0.6628], ["O", 0.5421, 0.8155, 0.2592], ["Sc", 0.3125, 0.6456, 0.6919], ["O", 0.4833, 0.9386, 0.8073], ["Mg", 0.9047, 0.6988, 0.2975], ["Mg", 0.0578, 0.4531, 0.8162], ["Mg", 0.0193, 0.7679, 0.8736], ["Mg", 0.5516, 0.6525, 0.537], ["O", 0.5217, 0.1552, 0.8819], ["Sc", 0.0752, 0.5149, 0.5403], ["O", 0.3017, 0.2531, 0.8027], ["Mg", 0.8137, 0.9772, 0.9521], ["Sc", 0.5186, 0.0078, 0.9983], ["O", 0.729, 0.0196, 0.3544], ["Mg", 0.9845, 0.2666, 0.3109], ["Sc", 0.8035, 0.5752, 0.7635], ["Mg", 0.5391, 0.5969, 0.9232], ["O", 0.3135, 0.6097, 0.1258], ["O", 0.9837, 0.8647, 0.3281], ["Mg", 0.6432, 0.661, 0.2622], ["O", 0.5623, 0.2031, 0.3612], ["Mg", 0.9445, 0.9031, 0.1478], ["O", 0.9453, 0.6475, 0.4695], ["Mg", 0.6049, 0.442, 0.6558], ["O", 0.7439, 0.2664, 0.0717], ["O", 0.1949, 0.5438, 0.3911], ["Mg", 0.6176, 0.0835, 0.7586], ["Sc", 0.4362, 0.1272, 0.4867], ["O", 0.1423, 0.4465, 0.9961], ["O", 0.7104, 0.4127, 0.7895], ["O", 0.7803, 0.7753, 0.2], ["O", 0.2297, 0.0156, 0.8736], ["O", 0.5308, 0.5719, 0.3765], ["Mg", 0.2642, 0.3717, 0.3945], ["O", 0.7047, 0.5876, 0.609], ["O", 0.4384, 0.4492, 0.9749], ["O", 0.0769, 0.0837, 0.6662], ["O", 0.7469, 0.9737, 0.7837], ["O", 0.9275, 0.1071, 0.8724], ["Mg", 0.1815, 0.9494, 0.6538], ["Sc", 0.7004, 0.1585, 0.2127], ["Sc", 0.2514, 0.7108, 0.4321], ["Sc", 0.4586, 0.4856, 0.153], ["Sc", 0.5292, 0.3896, 0.3853], ["O", 0.6738, 0.3756, 0.5089], ["O", 0.8392, 0.0523, 0.1233], ["O", 0.655, 0.8968, 0.0033], ["O", 0.3952, 0.6785, 0.8672], ["Sc", 0.7213, 0.2095, 0.4772], ["O", 0.7825, 0.5588, 0.3194], ["Sc", 0.4317, 0.8844, 0.6239], ["Mg", 0.8721, 0.3162, 0.7435], ["Sc", 0.1091, 0.1599, 0.8354], ["O", 0.9122, 0.3636, 0.9158], ["O", 0.3416, 0.0491, 0.623], ["O", 0.3765, 0.9052, 0.0506], ["O", 0.1753, 0.356, 0.5501], ["O", 0.4024, 0.3102, 0.5112], ["Sc", 0.2695, 0.5682, 0.9532], ["Mg", 0.4149, 0.2802, 0.9374], ["O", 0.2838, 0.8251, 0.7166], ["Sc", 0.005, 0.7995, 0.5396], ["O", 0.4934, 0.9511, 0.4652], ["Mg", 0.7599, 0.7232, 0.0276], ["O", 0.86, 0.194, 0.6076], ["O", 0.557, 0.6365, 0.0989], ["O", 0.9608, 0.6008, 0.8685], ["O", 0.3819, 0.3633, 0.2621], ["Sc", 0.3089, 0.8434, 0.8888], ["O", 0.0332, 0.1164, 0.3963], ["O", 0.6135, 0.1056, 0.5885], ["O", 0.2874, 0.8075, 0.2774], ["Mg", 0.7402, 0.3929, 0.9568], ["Mg", 0.8975, 0.0024, 0.3902], ["O", 0.9058, 0.8327, 0.9883], ["O", 0.2208, 0.5083, 0.7678], ["Mg", 0.2239, 0.0435, 0.0526], ["O", 0.0122, 0.857, 0.7161], ["O", 0.1484, 0.3214, 0.2733], ["O", 0.3907, 0.721, 0.5397], ["O", 0.052, 0.2963, 0.739], ["Sc", 0.9163, 0.2151, 0.0276], ["Mg", 0.369, 0.0911, 0.7892], ["Mg", 0.0689, 0.4858, 0.2811], ["Sc", 0.9055, 0.0113, 0.701], ["Mg", 0.1617, 0.7498, 0.1446], ["Mg", 0.4254, 0.1864, 0.2275], ["Mg", 0.4224, 0.9295, 0.3125], ["O", 0.9571, 0.3711, 0.1586], ["O", 0.6018, 0.8141, 0.6244], ["O", 0.6041, 0.3978, 0.2132], ["Sc", 0.1925, 0.3084, 0.1069], ["Mg", 0.6748, 0.9133, 0.1975], ["O", 0.6857, 0.676, 0.8642], ["O", 0.9242, 0.4784, 0.657], ["Sc", 0.4242, 0.754, 0.1445], ["O", 0.1538, 0.668, 0.5887], ["O", 0.1765, 0.7361, 0.9596], ["O", 0.972, 0.4074, 0.4247], ["Sc", 0.6692, 0.9423, 0.5143], ["O", 0.099, 0.1802, 0.0271], ["Mg", 0.6368, 0.834, 0.8035], ["Sc", 0.1516, 0.9766, 0.3309], ["O", 0.1227, 0.9383, 0.1518], ["O", 0.1639, 0.8801, 0.4866], ["Sc", 0.0426, 0.2272, 0.5668], ["Sc", 0.3122, 0.3711, 0.6692], ["O", 0.3358, 0.1934, 0.0728], ["O", 0.0282, 0.6278, 0.1811], ["Sc", 0.82, 0.5068, 0.4881], ["Sc", 0.7796, 0.4176, 0.2085], ["Sc", 0.9678, 0.5177, 0.0371], ["O", 0.8572, 0.9257, 0.544], ["O", 0.7877, 0.5317, 0.0582], ["O", 0.3242, 0.0757, 0.3327], ["O", 0.8064, 0.2571, 0.3207], ["O", 0.5524, 0.0624, 0.1654]]}, "structure_after_r2scan": {"lattice_angstrom": [[11.192, -0.097, 0.025], [-0.097, 11.134, 0.079], [0.025, 0.079, 11.213]], "sites_fractional": [["O", 0.4462, 0.5103, 0.6609], ["O", 0.5481, 0.8173, 0.2606], ["Sc", 0.311, 0.6461, 0.6915], ["O", 0.483, 0.9397, 0.8071], ["Mg", 0.9072, 0.6963, 0.2977], ["Mg", 0.0579, 0.4525, 0.8179], ["Mg", 0.0207, 0.7684, 0.8724], ["Mg", 0.5479, 0.6489, 0.5392], ["O", 0.5213, 0.1567, 0.8817], ["Sc", 0.0739, 0.5155, 0.5396], ["O", 0.3013, 0.253, 0.8027], ["Mg", 0.8135, 0.9737, 0.951], ["Sc", 0.5198, 0.0084, 0.9995], ["O", 0.7281, 0.0195, 0.3533], ["Mg", 0.9832, 0.2671, 0.3116], ["Sc", 0.8036, 0.5755, 0.7631], ["Mg", 0.5386, 0.5978, 0.9244], ["O", 0.3167, 0.611, 0.1259], ["O", 0.9845, 0.8638, 0.3313], ["Mg", 0.6465, 0.6622, 0.2641], ["O", 0.5629, 0.2032, 0.3624], ["Mg", 0.9442, 0.8975, 0.1468], ["O", 0.9456, 0.6469, 0.4698], ["Mg", 0.6051, 0.4408, 0.6581], ["O", 0.7439, 0.2641, 0.0742], ["O", 0.1929, 0.5476, 0.3894], ["Mg", 0.6165, 0.08, 0.7594], ["Sc", 0.4344, 0.1282, 0.486], ["O", 0.1413, 0.4478, 0.9962], ["O", 0.7099, 0.4116, 0.7916], ["O", 0.7858, 0.775, 0.199], ["O", 0.2294, 0.0149, 0.8736], ["O", 0.534, 0.5711, 0.3776], ["Mg", 0.2632, 0.3753, 0.394], ["O", 0.7051, 0.588, 0.6092], ["O", 0.4353, 0.4499, 0.9772], ["O", 0.077, 0.0841, 0.6663], ["O", 0.7457, 0.9711, 0.7841], ["O", 0.925, 0.1069, 0.872], ["Mg", 0.1804, 0.9495, 0.6531], ["Sc", 0.6952, 0.1594, 0.2172], ["Sc", 0.2513, 0.7148, 0.4315], ["Sc", 0.46, 0.486, 0.1537], ["Sc", 0.5303, 0.3894, 0.3869], ["O", 0.6733, 0.3738, 0.5122], ["O", 0.835, 0.0469, 0.1243], ["O", 0.6534, 0.8968, 0.0062], ["O", 0.3974, 0.6797, 0.8649], ["Sc", 0.7226, 0.2094, 0.48], ["O", 0.7838, 0.5568, 0.3198], ["Sc", 0.4299, 0.8849, 0.6216], ["Mg", 0.8721, 0.3144, 0.7447], ["Sc", 0.1079, 0.159, 0.8341], ["O", 0.9122, 0.3617, 0.9165], ["O", 0.3415, 0.0496, 0.6234], ["O", 0.3779, 0.9034, 0.0496], ["O", 0.1757, 0.3583, 0.5494], ["O", 0.403, 0.3109, 0.5126], ["Sc", 0.2716, 0.5688, 0.954], ["Mg", 0.4134, 0.2807, 0.9371], ["O", 0.2816, 0.8249, 0.7165], ["Sc", 0.0039, 0.801, 0.5368], ["O", 0.4917, 0.9528, 0.463], ["Mg", 0.7585, 0.7205, 0.0283], ["O", 0.86, 0.1935, 0.6084], ["O", 0.5609, 0.6376, 0.0997], ["O", 0.9611, 0.6001, 0.8668], ["O", 0.383, 0.3651, 0.2663], ["Sc", 0.311, 0.8437, 0.8876], ["O", 0.0329, 0.1169, 0.3969], ["O", 0.6137, 0.1019, 0.589], ["O", 0.2923, 0.811, 0.2767], ["Mg", 0.7419, 0.3914, 0.9583], ["Mg", 0.8971, 0.0014, 0.3875], ["O", 0.9065, 0.831, 0.986], ["O", 0.2223, 0.5068, 0.7694], ["Mg", 0.2222, 0.0439, 0.0504], ["O", 0.0108, 0.856, 0.7133], ["O", 0.148, 0.3235, 0.2725], ["O", 0.3895, 0.7214, 0.5389], ["O", 0.0521, 0.2967, 0.7385], ["Sc", 0.9143, 0.2115, 0.0271], ["Mg", 0.3685, 0.092, 0.7881], ["Mg", 0.0692, 0.4864, 0.2804], ["Sc", 0.904, 0.0089, 0.6996], ["Mg", 0.1666, 0.7503, 0.1433], ["Mg", 0.4223, 0.1912, 0.2275], ["Mg", 0.4321, 0.9398, 0.3045], ["O", 0.9569, 0.372, 0.1587], ["O", 0.5982, 0.8131, 0.6246], ["O", 0.6042, 0.3953, 0.2122], ["Sc", 0.1891, 0.3086, 0.1058], ["Mg", 0.6831, 0.914, 0.1943], ["O", 0.6865, 0.6753, 0.8639], ["O", 0.9217, 0.4777, 0.6568], ["Sc", 0.4286, 0.7556, 0.1484], ["O", 0.1538, 0.6677, 0.5878], ["O", 0.1777, 0.7346, 0.9588], ["O", 0.971, 0.405, 0.4266], ["Sc", 0.6666, 0.9408, 0.5119], ["O", 0.0968, 0.1797, 0.0255], ["Mg", 0.6335, 0.8313, 0.8013], ["Sc", 0.1537, 0.978, 0.3304], ["O", 0.1233, 0.937, 0.1524], ["O", 0.1654, 0.8818, 0.4856], ["Sc", 0.0417, 0.2281, 0.5658], ["Sc", 0.3112, 0.3724, 0.6688], ["O", 0.3327, 0.1961, 0.0741], ["O", 0.0292, 0.6293, 0.1799], ["Sc", 0.8192, 0.5056, 0.4904], ["Sc", 0.7803, 0.4175, 0.2086], ["Sc", 0.9691, 0.5201, 0.0366], ["O", 0.8554, 0.9263, 0.543], ["O", 0.7894, 0.5311, 0.0574], ["O", 0.3238, 0.0785, 0.3339], ["O", 0.8051, 0.2572, 0.3217], ["O", 0.5453, 0.0615, 0.1693]]}, "run_times": ["r²SCAN and HSE06 on the channel's crystal in our DFT code (4 atoms): 11 s on 16 vCPUs (Intel Xeon).", "melt, quench and vibrations of the glass with PET-MAD, 6 runs (117 atoms): 1,901 to 2,045 s each on 4 vCPUs (AMD EPYC).", "r²SCAN relaxation of the glass in our DFT code, 6 runs (117 atoms): 92 to 457 s each on 16 vCPUs (AMD EPYC, Intel Xeon).", "levels of the glass in our DFT code, once with HSE06 and twice with dielectric-dependent PBE0, 6 runs (117 atoms): 309 to 605 s each on 16 vCPUs (AMD EPYC, Intel Xeon).", "melt and quench of the insulator on the channel with PET-MAD, 10 runs (303 atoms): 755 to 2,716 s each on 16 vCPUs (AMD EPYC, Intel Xeon).", "r²SCAN relaxation of the stack in our DFT code, 10 runs (393 atoms): 324 to 659 s each on 16 vCPUs (AMD EPYC, Intel Xeon)."]}